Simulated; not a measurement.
{"formula": "RbNaS", "space_group": "P4/nmm", "property": "point defect", "of": {"defect": "Rb vacancy"}, "method": {"name": "r²SCAN+rVV10 supercell at one k-point, searched from several starting structures in PBEsol, corrected for its size, and set against HSE06's band edges", "program": "VASP 6.6.1, with our DFT code for the band edges and the permittivity, and pydefect 0.10.1 for the correction", "known_error": "This sort of defect wasn't checked systematically, but donors' levels deeper than 0.1 eV were 0.4 eV from measured ones on average, and anion vacancies' 0.6 eV, and localised holes were up to 0.8 eV too deep; formation energies were 0.5 eV off for Schottky and Frenkel pairs, nearly all in halides, and a like calculation of neutral oxygen vacancies was 0.8 eV off."}, "notes": ["Charges from +1 to −1 were calculated, in a supercell of 48 atoms whose images lie 12.0 Å apart. There, at one mean-value k-point, away from Γ, VASP relaxed five defect structures with PBEsol, and then, with r²SCAN+rVV10, the best at each charge that the defect held. A relaxation stops, often at its first step in the second functional, once it is predicted to gain under 4 meV more in the first or 8 meV in the second, and that gain is counted. One that runs out of steps may have up to 50 meV left. The size correction (after Kumagai and Oba) uses a static permittivity of 6.9 to 7.6 by axis.", "The remaining notes are on the crystal's structure and ground state.", "The gap in r²SCAN+rVV10 is typically 20 to 30% too narrow, by our tests."], "caution": "Some of these results are doubtful; see the notes after them.", "values": {"host_band_gap_eV": 3.46, "stable_charges": [0, -1], "further_charges_may_be_stable": true, "transition_levels": [{"charges": "0/-1", "above_valence_band_eV": 0.77, "below_conduction_band_eV": 2.7, "kind": "hole localised at the defect"}], "formation_energy_with_fermi_level_at_valence_band_top_eV": {"0": 1.17, "-1": 1.94}, "formation_energy_with_fermi_level_in_mid_gap_eV": 0.2, "growth_for_these_energies": {"favours_the_defect": "most", "chemical_potentials_from_elements_at_0_K_eV": {"Rb": -1.76}, "in_equilibrium_with": ["solid Na₂S from the Materials Project", "solid Rb₂S₃ from the Materials Project"]}, "opposite_growth": {"chemical_potentials_from_elements_at_0_K_eV": {"Rb": 0.0}, "in_equilibrium_with": ["elemental Rb"], "adds_to_formation_energy_eV": 1.76}, "unpaired_electrons": {"0": 1, "-1": 0}, "capture_of_a_carrier": {"charge_before": 0, "captures": "electron", "zero_phonon_line_eV": 2.7, "relaxation_energy_eV": 0.56, "mean_phonon_energy_meV": 23, "huang_rhys_factor": 24.7, "classical_barrier_to_nonradiative_capture_eV": 2.02, "emission_peak_if_radiative_eV": 2.13, "emission_width_at_300_K_eV": 0.41}}, "structure": {"origin_choice": 2, "cell": {"a": 4.664, "c": 7.508}, "sites": [["Rb", "2c", 0.25, 0.25, 0.3509], ["Na", "2a", 0.75, 0.25, 0], ["S", "2c", 0.25, 0.25, 0.7943]], "relaxed_in": "r²SCAN+rVV10", "starting_structure": "a measured one from the Crystallography Open Database"}, "ground_state": {"method": "r²SCAN+rVV10", "program": "our DFT code", "energy_above_hull_meV_per_atom": 0, "magnetic_order": "none"}, "notes_on_the_results": {"notes": ["Aligned by the mean electrostatic potential, HSE06's valence-band top lies 0.41 eV below r²SCAN+rVV10's, and its conduction-band bottom 0.08 eV above r²SCAN+rVV10's, whose gap is 2.98 eV with the supercell's settings. Unless it is said below, a deep level stays put while those edges move, so its depth changes by that edge's shift.", "At the level (0/−1) the hole is localised on a single S (one with 4 Na and 5 Rb neighbours). Its energy is taken from the orbital that it empties, in the distorted cell with that orbital filled, since r²SCAN would spread it out, and moves with the valence-band top from r²SCAN to HSE06. It isn't known whether the defect can turn positive, since no starting structure put a second hole into the first one's distortion.", "At a charge of −1, its 5 nearest S (at first 3.33 to 3.47 Å away) move about 0.15 Å outwards, its 4 nearest Na (at first 3.52 Å away) move about 0.15 Å inwards, and its 4 nearest Rb (at first 3.99 Å away) move about 0.25 Å inwards. At a charge of 0 the defect has the localised hole. 62% of its orbital is on one S, with 22% on another S nearby. The first S's 4 bonds to Na, of 2.75 Å, lengthen by between 0.04 and 0.08 Å, and its 5 bonds to Rb, of 3.31 to 4.05 Å, change by between −0.08 and +0.18 Å.", "At a charge of 0 the defect can capture an electron from the conduction-band bottom, which frees 2.70 eV. The atoms then move, by 3.2 amu^½ Å in mass-weighted distance, and give 0.56 eV to phonons, so the emission peaks at 2.13 eV. Of that relaxation, 0.28 eV is the correction for the cell's size, mostly for the ions' polarisation beyond it. The motion and its forces are only those within the cell. By the forces that set off that motion, the phonons' mean energy is 23 meV, and so the Huang–Rhys factor is 25. That makes the band 0.27 eV wide at half its height in the cold, and 0.41 eV at 300 K. The two states' parabolas cross 2.0 eV up, which is the classical barrier to capture without light. Any error in HSE06's gap passes into these energies. Stiff modes rule the phonons' mean energy, so the Huang–Rhys factor is a lower bound. In our tests in GaN, this method's emission peaks were 0.15 to 0.9 eV too low.", "By this method a hole also traps itself in the perfect crystal, by 0.19 eV, so no more than the rest of its depth binds it to the defect.", "With the Fermi level less than 1.53 eV below the conduction-band bottom its energy is below zero, so it would form until it had pushed the Fermi level back.", "HSE06 often makes so wide a gap too narrow, by a few tenths of an eV or, in the widest, by over 2 eV, so levels may lie further from one edge or both than is given, and one just inside the true gap may be missed. The edges' error also passes into the formation energies of charged states, and of those with a shallow or localised carrier.", "The remaining notes are on the crystal's structure and ground state.", "Learned potentials relaxed some other structures of this formula and put them higher, and DFT didn't calculate them, so one may still be lower."]}, "run_times": {"this_property": ["Our DFT code, r²SCAN single point, 2 runs (6 atoms): 6 s (75 k-points) and 9 s (256 k-points) on 4 vCPUs (AMD EPYC).", "Our DFT code, r²SCAN single point with band energies, 3 runs (6 atoms, 75 k-points): from 4 s (bands at 5 k-points) to 10 s (bands at 63 k-points) on 4 vCPUs (AMD EPYC), summing to 22 s.", "Our DFT code, HSE06 single point (6 atoms, 32 k-points): 8 s on 16 vCPUs (Intel Xeon).", "Our DFT code, r²SCAN single point with band energies (6 atoms, 128 k-points, bands at 4 k-points): 5 s on 4 vCPUs (Intel Xeon).", "Our DFT code, r²SCAN DFPT Γ-point phonons, permittivity and Born charges with their ground state (6 atoms, 75 k-points, further k-points of its own for the field's response): 22 s on 4 vCPUs (Intel Xeon).", "pydefect, finite-size charge corrections, 11 runs: 2 to 3 s each on 4 vCPUs (AMD EPYC), summing to 24 s.", "Its runs, timed or not, include those on the perfect crystal, and any on an element, but not those behind its hull of competing phases."]}}